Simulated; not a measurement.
{"formula": "Hf3TaFe8", "space_group": "R3m", "property": "Bader charges", "method": {"name": "r²SCAN, with Bader's analysis of the density", "program": "our DFT code", "known_error": "In our tests on over 100 crystals, our DFT code's and VASP's mean charges of an element differed by 0.01 e in the median, and by about 0.3 e at most, in perchlorates, where our DFT code's match a calculation with all the electrons."}, "notes": ["Sites are numbered by element in the order of the structure's list, and are given only where an element's atoms differ by 0.05 e or more.", "A Bader charge is not an oxidation state: in a salt it's usually smaller, and in an alloy it also counts how the atoms share the space.", "Our own script averages the atoms' charges, and gives any maximum of the density on a bond between two like atoms of a non-metal or metalloid to those atoms.", "Electrons between the atoms, as in an electride, count as an atom's unless the density has a maximum there.", "The values leave out spin–orbit coupling.", "The remaining notes are on the crystal's structure and ground state.", "r²SCAN puts the magnetic metals Cr, Fe and Co too low in energy beside many of their compounds, so one that has been made can seem unstable, most of all where that element is among its competing phases.", "The magnetic orders were compared without spin–orbit coupling, which is strong on Ta, and can change which is lowest.", "r²SCAN can give a metal moments that are too large, or that the real one lacks, and can choose the wrong order."], "caution": "The crystal's structure or ground state is in some doubt; see the notes after the results.", "values": {"mean_charges_e": {"Hf": 1.35, "Ta": 0.66, "Fe": -0.59}, "charges_of_unlike_sites_e": {"Hf1": 1.4, "Hf2": 1.32, "Hf3": 1.34, "Fe1": -0.52, "Fe2": -0.66, "Fe3": -0.61, "Fe4": -0.57}, "mean_basin_volumes_Å3": {"Hf": 14.0, "Ta": 16.7, "Fe": 14.0}}, "structure": {"cell": {"a": 4.939, "c": 24.2}, "sites": [["Hf", "3a", 0, 0, 0], ["Hf", "3a", 0, 0, 0.1256], ["Hf", "3a", 0, 0, 0.5016], ["Ta", "3a", 0, 0, 0.6259], ["Fe", "3a", 0, 0, 0.3131], ["Fe", "3a", 0, 0, 0.8133], ["Fe", "9b", 0.1669, 0.8331, 0.3958], ["Fe", "9b", 0.1666, 0.8334, 0.8973]], "relaxed_in": "r²SCAN", "starting_structure": "a calculated one from the Alexandria database"}, "ground_state": {"method": "r²SCAN", "program": "our DFT code", "energy_above_hull_meV_per_atom": 5, "magnetic_order": "ferrimagnetic"}, "notes_on_the_results": {"notes": ["The remaining notes are on the crystal's structure and ground state.", "Learned potentials relaxed some other structures of this formula and put them higher, and DFT didn't calculate them, so one may still be lower."]}, "run_times": {"this_property": ["Our DFT code, r²SCAN single point with Bader charges (12 atoms, 500 k-points, spin-polarised): 68 s on 16 vCPUs (AMD EPYC)."]}}